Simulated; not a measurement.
{"formula": "C18H30O2", "space_group": "P-1", "property": "Bader charges", "method": {"name": "r²SCAN+rVV10, with Bader's analysis of the density", "program": "our DFT code", "known_error": "In our tests on over 100 crystals, our DFT code's and VASP's mean charges of an element differed by 0.01 e in the median, and by about 0.3 e at most, in perchlorates, where our DFT code's match a calculation with all the electrons."}, "notes": ["Sites are numbered by element in the order of the structure's list, and are given only where an element's atoms differ by 0.05 e or more.", "A Bader charge is not an oxidation state: in a salt it's usually smaller, and in an alloy it also counts how the atoms share the space.", "Our own script averages the atoms' charges, and gives any maximum of the density on a bond between two like atoms of a non-metal or metalloid to those atoms.", "The remaining notes are on the crystal's structure and ground state.", "In a crystal of molecules, the gap in r²SCAN+rVV10 was typically 35 to 45% narrower than by G₀W₀ in our tests."], "structure": {"cell": {"a": 6.353, "b": 6.401, "c": 10.566, "alpha": 91.88, "beta": 105.73, "gamma": 108.59}, "sites": [["C", "2i", 0.0189, 0.2474, 0.3046], ["C", "2i", 0.1095, 0.3218, 0.9554], ["C", "2i", 0.2429, 0.8619, 0.7143], ["C", "2i", 0.2781, 0.0622, 0.6342], ["C", "2i", 0.3205, 0.6889, 0.6541], ["C", "2i", 0.3331, 0.0908, 0.9388], ["C", "2i", 0.375, 0.9346, 0.8616], ["C", "2i", 0.4549, 0.1515, 0.0733], ["C", "2i", 0.4732, 0.7785, 0.3333], ["H", "2i", -0.0337, 0.359, 0.8886], ["H", "2i", 0.053, 0.4005, 0.2589], ["H", "2i", 0.0507, 0.2387, 0.0346], ["H", "2i", 0.088, 0.1362, 0.262], ["H", "2i", 0.1126, 0.2909, 0.4105], ["H", "2i", 0.1669, 0.1545, 0.649], ["H", "2i", 0.2141, 0.9937, 0.5291], ["H", "2i", 0.2152, 0.637, 0.5506], ["H", "2i", 0.255, 0.4769, -0.0026], ["H", "2i", 0.2946, 0.541, 0.7051], ["H", "2i", 0.3514, 0.8636, 0.3404], ["H", "2i", 0.4147, 0.6914, 0.2326], ["H", "2i", 0.4173, 0.2719, 0.1293], ["H", "2i", 0.4601, 0.6531, 0.4011], ["H", "2i", 0.5028, 0.7536, 0.6562], ["O", "2i", 0.1699, 0.1804, 0.8762]], "relaxed_in": "r²SCAN+rVV10", "starting_structure": "a measured one from the Crystallography Open Database"}, "values": {"mean_charges_e": {"C": 0.11, "H": 0.01, "O": -1.16}, "charges_of_unlike_sites_e": {"C1": -0.03, "C2": 0.47, "C3": 0.1, "C4": 0.03, "C5": -0.02, "C6": 0.47, "C7": 0.0, "C8": -0.05, "C9": -0.01, "H1": 0.04, "H2": 0.0, "H3": 0.04, "H4": 0.03, "H5": 0.0, "H6": 0.01, "H7": -0.01, "H8": 0.0, "H9": 0.03, "H10": 0.01, "H11": 0.0, "H12": -0.01, "H13": 0.05, "H14": 0.01, "H15": 0.0}, "mean_basin_volumes_Å3": {"C": 8.8, "H": 6.7, "O": 13.6}}, "ground_state": {"method": "r²SCAN+rVV10", "program": "our DFT code", "energy_above_hull_meV_per_atom": 109, "magnetic_order": "none"}, "notes_on_the_results": {"notes": ["The remaining notes are on the crystal's structure and ground state.", "Its volume ends 6% smaller than in the measured structure from which it began. The calculation leaves out thermal and zero-point expansion."]}, "run_times": {"this_property": ["Our DFT code, r²SCAN+rVV10 single point with Bader charges (50 atoms, 108 k-points): 22 s on 16 vCPUs (AMD EPYC)."]}}